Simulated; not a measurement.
{"formula": "Cd4ZnSe5", "space_group": "R3m", "property": "point defect", "of": {"defect": "Dy on Cd's site", "site": ["Cd", "3a", 0, 0, 0]}, "method": {"name": "r²SCAN+rVV10 supercell at one k-point, searched from several starting structures in PBEsol, corrected for its size, and set against HSE06's band edges, with the 4f electrons of Dy held in the core, as many as Dy³⁺ has", "program": "VASP 6.6.1, with our DFT code for the band edges and the permittivity, and pydefect 0.10.1 for the correction", "known_error": "This sort of defect wasn't checked systematically, but donors' levels deeper than 0.1 eV were 0.4 eV from measured ones on average, and anion vacancies' 0.6 eV; any level at which the 4f shell of Dy gains or loses an electron is missing, and so is any charge that needs one; formation energies were 0.5 eV off for Schottky and Frenkel pairs, nearly all in halides, and a like calculation of neutral oxygen vacancies was 0.8 eV off."}, "notes": ["Charges from +1 to −1 were calculated, in a supercell of 70 atoms whose images lie 11.2 Å apart. There, at one mean-value k-point, away from Γ, VASP relaxed twelve defect structures with PBEsol, and then, with r²SCAN+rVV10, the best at each charge that the defect held. A relaxation stops, often at its first step in the second functional, once it is predicted to gain under 4 meV more in the first or 8 meV in the second, and that gain is counted. One that runs out of steps may have up to 50 meV left. The size correction (after Kumagai and Oba) uses a static permittivity of 9.7 to 10.1 by axis. Of three sites it is on the one that is lowest at a charge of +1, by 0.05 and 0.08 eV in PBEsol. Its other charges were started only there, and on another site its levels may differ. Of the four sites that Cd has, only three were calculated.", "Only the nearest neighbours are listed, so longer bonds may be left out."], "caution": "Some of these results are doubtful; see the notes after them.", "values": {"host_band_gap_eV": 1.57, "stable_charges": [1, 0], "transition_levels": [{"charges": "+1/0", "above_valence_band_eV": 1.55, "below_conduction_band_eV": 0.02, "kind": "shallow donor"}], "formation_energy_with_fermi_level_at_valence_band_top_eV": {"+1": -0.34, "0": 1.21}, "formation_energy_with_fermi_level_in_mid_gap_eV": 0.44, "growth_for_these_energies": {"favours_the_defect": "most", "chemical_potentials_from_elements_at_0_K_eV": {"Dy": -3.32, "Cd": 0.0}, "in_equilibrium_with": ["the phases into which the crystal would decompose, in its place", "elemental Cd", "solid CdSe from the Materials Project", "solid Dy₂Se₃ from the Materials Project"]}}, "structure": {"cell": {"a": 4.24, "c": 52.336}, "sites": [["Cd", "3a", 0, 0, 0], ["Cd", "3a", 0, 0, 0.1965], ["Cd", "3a", 0, 0, 0.4018], ["Cd", "3a", 0, 0, 0.5983], ["Zn", "3a", 0, 0, 0.7986], ["Se", "3a", 0, 0, 0.0503], ["Se", "3a", 0, 0, 0.2468], ["Se", "3a", 0, 0, 0.4523], ["Se", "3a", 0, 0, 0.6485], ["Se", "3a", 0, 0, 0.8452]], "relaxed_in": "r²SCAN+rVV10", "starting_structure": "a calculated one from the Alexandria database"}, "ground_state": {"method": "r²SCAN+rVV10", "program": "our DFT code", "energy_above_hull_meV_per_atom": 18, "magnetic_order": "none"}, "notes_on_the_results": {"notes": ["Aligned by the mean electrostatic potential, HSE06's valence-band top lies 0.27 eV below r²SCAN+rVV10's, and its conduction-band bottom 0.26 eV above r²SCAN+rVV10's, whose gap is 1.04 eV with the supercell's settings. Unless it is said below, a deep level stays put while those edges move, so its depth changes by that edge's shift.", "The level (+1/0) is shallow: no deeper state of its electron was found by a search that began in PBEsol, and a hydrogen-like model with a calculated band mass of 0.11 free-electron masses binds it by roughly 0.016 eV.", "At a charge of +1, it has 4 Se at 2.70 Å, where Cd had 4 Se at 2.63 Å.", "These energies put the crystal 18 meV per atom above its competing phases of other formulas, which is within the functional's error, so it is taken as level with them, which narrows the chemical potentials' range or fixes them.", "The 4f electrons of Dy are held in the core, so any band edge, level or trapping that they would bring is left out. At a charge of −1 the extra electrons spread widely from each of the search's usual starting structures that settled in PBEsol, whose conduction band lies too low. So four distorted starting structures were relaxed again at a k-point where that band lies 0.53 eV higher. The lowest structure that kept those electrons localised gave no such state back at the usual k-point, with its atoms held. A DX centre isn't ruled out.", "With the Fermi level less than 0.34 eV above the valence-band top its energy is below zero, so it would form until it had pushed the Fermi level back.", "The remaining notes are on the crystal's structure and ground state.", "At its size, the gap in r²SCAN+rVV10 is typically 20 to 40% too narrow, by our tests, and can be under half the real one."]}, "run_times": {"this_property": ["Our DFT code, r²SCAN single point, 2 runs (10 atoms): 15 s (49 k-points) and 31 s (169 k-points) on 4 vCPUs (AMD EPYC).", "Our DFT code, r²SCAN single point with band energies, 2 runs (10 atoms, 49 k-points): 15 s (bands at 3 k-points) and 25 s (bands at 28 k-points) on 4 vCPUs (AMD EPYC).", "Our DFT code, HSE06 single point (10 atoms, 64 k-points): 83 s on 16 vCPUs (Intel Xeon).", "Our DFT code, r²SCAN single point with band energies (10 atoms, 100 k-points, bands at 4 k-points): 15 s on 4 vCPUs (Intel Xeon 6975P-C).", "Our DFT code, r²SCAN DFPT Γ-point phonons, permittivity and Born charges with their ground state (10 atoms, 100 k-points, 200-point k-mesh for the density and further k-points of its own for the field's response): 6.9 min on 4 vCPUs (Intel Xeon Platinum 8488C).", "pydefect, finite-size charge corrections, 12 runs: 2 s each on 4 vCPUs (AMD EPYC), summing to 24 s.", "Its runs, timed or not, include those on the perfect crystal, and any on an element, but not those behind its hull of competing phases."]}}